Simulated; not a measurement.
{"formula": "BiAlO3", "space_group": "R-3c", "property": "relaxed structure and formation energy", "method": {"name": "r²SCAN", "program": "dft", "known_error": "On oxides and halides in our tests, it missed measured formation enthalpies by 0.07 eV per atom and volumes by 1% on average. Its competing phases and elements may have used any of our builds. Put on one zero, their energies agreed within 0.13 meV per atom in nine of ten, but about one magnetic run in fifty ended in another state."}, "notes": ["A learned potential took the relaxation's first steps, and DFT finished it. No distortion of lower symmetry was looked for, except any that an order of spins or orbitals brings, so the crystal may be unstable against one.", "The values with spin–orbit coupling rest on a further run, with no atom moved. All the others leave it out. In our tests on four compounds of Pb, formation energies lay 0.12 eV per atom below measured enthalpies on average without the coupling, and 0.03 below with it.", "The hull is built from a list of measured and predicted phases of these elements, in the same method. Most of those were relaxed by a learned potential and then loosely by DFT, which in a few left the potential's cell as it was.", "Without spin–orbit coupling, which lowers free atoms of Tl, Pb, Bi and Po, the cohesive energy is too high.", "The formation energy is relative to rhombohedral Bi, fcc Al and O₂ molecules.", "With spin–orbit coupling a gap in r²SCAN is usually too narrow, so it needn't be nearer the real one than the gap without."], "values": {"formation_energy_eV_per_atom": -2.234, "energy_above_hull_meV_per_atom": 83, "cohesive_energy_eV_per_atom": 5.11, "band_gap_eV": 2.98, "gap_is_direct": false, "least_direct_gap_eV": 3.14, "density_g_per_cm3": 8.77, "volume_Å3_per_atom": 10.75, "magnetic_order": "none", "formation_energy_with_spin_orbit_eV_per_atom": -2.132, "band_gap_with_spin_orbit_eV": 2.45, "least_direct_gap_with_spin_orbit_eV": 2.59, "dimensions_of_bonding": 3, "is_polar": false, "nearest_neighbours_Å": {"Al–O": 1.91, "Bi–O": 2.37}, "neighbours": {"Bi": "9 O (3 at 2.37 and 6 at 2.67 Å) [3 more O at 2.99 Å]", "Al": "6 O at 1.91 Å [AlO₆ octahedron]", "O": "2 Al at 1.91 Å (161° apart) and 3 Bi (1 at 2.37 and 2 at 2.67 Å)"}, "shortest_distances_of_other_pairs_Å": {"Bi–Al": 3.24, "Bi–Bi": 3.77, "Al–Al": 3.77}, "lowest_mixture_of_other_formulas": [{"formula": "Bi2Al4O9", "space_group": "Pbam", "share_of_atoms": 0.75, "formation_energy_eV_per_atom": -2.661, "structure_is_from": "the Materials Project"}, {"formula": "Bi2O3", "space_group": "P2_1/c", "share_of_atoms": 0.25, "formation_energy_eV_per_atom": -1.284, "structure_is_from": "the Materials Project"}], "energy_above_that_mixture_meV_per_atom": 83}, "measured": ["Measured on BiAlO3 (perovskite, R3c): density 8.201 g/cm³ (from unit-cell volume)."], "structure": {"cell": {"a": 5.361, "c": 12.957}, "sites": [["Bi", "6a", 0, 0, 0.25], ["Al", "6b", 0, 0, 0], ["O", "18e", 0.4424, 0, 0.25]], "relaxed_in": "r²SCAN", "before_relaxation": {"source": "a calculated one from the Open Quantum Materials Database", "space_group": "R-3c", "cell": {"a": 5.373, "c": 13.001}, "sites": [["Bi", "6a", 0, 0, 0.25], ["Al", "6b", 0, 0, 0], ["O", "18e", 0.4442, 0, 0.25]]}}, "notes_on_the_results": {"notes": ["Through its 9 O, Bi shares faces with 2 Al, edges with 6 Bi and 6 Al, and corners with 6 Bi. Through its 6 O, Al shares faces with 2 Bi, edges with 6 Bi, and corners with 6 Al (Al–O–Al 161°).", "Another structure of this formula, one built by analogy with a form of BiGaO₃, in space group Pcca, lies 37 meV per atom below the crystal. That structure has a formation energy of −2.271 eV per atom and 13.3 Å³ per atom, and is listed with 20 atoms in its primitive cell. On its own mesh of k-points, that structure's gap is 2.8 eV in r²SCAN.", "Another structure of this formula, a measured one (COD 4002369) in space group R3c, lies 30 meV per atom below the crystal.", "No moments survive from a start with parallel spins.", "The band gap is indirect, from a point near k = (0, 0.28, 1.16) to the zone-boundary point k = (0, 0.5, 1). The least direct gap lies at the zone-boundary point k = (0, 0.5, 1). Here k is in the reciprocal axes of the conventional cell.", "Without spin–orbit coupling, a wide gap in r²SCAN of an oxide of Bi is typically within about 10% of the measured edge of absorption."]}, "run_times": {"relaxation_and_ground_state": ["The learned potential PET-MAD, first guess at the structure, which DFT may not use (10 atoms): 11 s on 4 vCPUs (AMD EPYC).", "r²SCAN single point, 3 runs (10 atoms): from 5 s (4×4×4 k-mesh) to 8 s (108 k-points, spin-polarised) on 4 vCPUs (AMD EPYC), summing to 20 s.", "r²SCAN relaxation (10 atoms, 108 k-points, 5 steps): 8 s on 4 vCPUs (AMD EPYC).", "r²SCAN single point with band energies, 2 runs (10 atoms, 108 k-points): 7 s (bands at 27 k-points) and 8 s (bands at 67 k-points) on 4 vCPUs (AMD EPYC).", "r²SCAN+SOC single point with band energies (10 atoms, 4×4×4 k-mesh, bands at 11 k-points): 9 s on 4 vCPUs (AMD EPYC).", "r²SCAN+SOC single point with band energies (10 atoms, 4×4×4 k-mesh, with a search for the band edges over many further k-points): 6 s on 16 vCPUs (AMD EPYC).", "Together these used 5.8 vCPU-minutes."]}}